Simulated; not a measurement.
{"formula": "C15H9Br2NO3", "space_group": "P-1", "property": "band gap", "method": {"name": "HSE06, without phonons or spin–orbit coupling, but for the values that name the coupling", "program": "dft", "known_error": ""}, "notes": ["HSE06's band edges were sought on its k-mesh, at points where the ground state's bands lie at or near their edges, and where its own levels pointed to a narrower gap. So a place that symmetry doesn't fix is usually taken from those bands, and is only rough.", "Coordinates of k are in the reciprocal axes of the conventional cell."], "values": {"band_gap_eV": 2.49, "gap_type": "indirect", "valence_top_at": "near k = (0.05, 0.4, 0.15)", "conduction_bottom_at": "zone-boundary point k = (0.5, 0.5, 0.5)", "least_direct_gap_eV": 2.54, "least_direct_gap_at": "near k = (0.3, 0.47, 0.24)", "band_gap_with_spin_orbit_eV": 2.49}, "structure": {"cell": {"a": 8.132, "b": 8.629, "c": 10.627, "alpha": 75.15, "beta": 74.41, "gamma": 79.55}, "sites": [["C", "2i", 0.0185, 0.2431, 0.1064], ["C", "2i", 0.0427, 0.327, 0.8312], ["C", "2i", 0.088, 0.7604, 0.0847], ["C", "2i", 0.1, 0.8012, 0.9477], ["C", "2i", 0.1412, 0.2074, 0.2985], ["C", "2i", 0.1495, 0.3323, 0.019], ["C", "2i", 0.1608, 0.375, 0.8809], ["C", "2i", 0.2262, 0.9541, 0.4586], ["C", "2i", 0.2341, 0.0392, 0.327], ["C", "2i", 0.2584, 0.3268, 0.2084], ["C", "2i", 0.2653, 0.3818, 0.0772], ["C", "2i", 0.3123, 0.799, 0.4847], ["C", "2i", 0.3297, 0.9681, 0.2216], ["C", "2i", 0.4062, 0.7278, 0.3795], ["C", "2i", 0.4146, 0.8127, 0.2479], ["H", "2i", 0.0794, 0.2445, 0.3926], ["H", "2i", 0.1793, 0.7971, 0.1256], ["H", "2i", 0.1546, 0.0104, 0.5407], ["H", "2i", 0.2616, 0.4447, 0.8157], ["H", "2i", 0.3072, 0.7346, 0.5873], ["H", "2i", 0.3392, 0.0341, 0.1186], ["H", "2i", 0.3575, 0.4627, 0.0151], ["H", "2i", 0.4733, 0.6069, 0.3995], ["H", "2i", 0.4877, 0.7578, 0.1657], ["O", "2i", 0.0025, 0.7915, 0.7602], ["O", "2i", 0.3606, 0.3227, 0.3885], ["O", "2i", 0.4819, 0.4643, 0.196], ["N", "2i", 0.374, 0.3749, 0.2677], ["Br", "2i", 0.0595, 0.3789, 0.6444], ["Br", "2i", 0.2795, 0.9186, 0.835]], "relaxed_in": "r²SCAN+rVV10", "starting_structure": "a measured one from the Crystallography Open Database"}, "ground_state": {"method": "r²SCAN+rVV10", "program": "dft", "energy_above_hull_meV_per_atom": 410, "band_gap_eV": 1.75, "magnetic_order": "none"}, "notes_on_the_results": {"notes": ["Spin–orbit coupling doesn't change the gap in r²SCAN on this structure, and so is taken not to change HSE06's.", "The remaining notes are on the crystal's structure and ground state.", "Its volume ends 5% smaller than in the measured structure from which it began. The calculation leaves out thermal and zero-point expansion."]}, "run_times": {"this_property": ["HSE06 single point with band energies (60 atoms, 18 k-points, bands at 8 k-points): 49 s on 32 vCPUs (Intel Xeon).", "r²SCAN single point, 2 runs (60 atoms): 9 s (18 k-points) and 28 s (60 k-points) on 16 vCPUs.", "r²SCAN single point with band energies, 3 runs (60 atoms, 18 k-points): from 18 s (bands at 45 k-points) to 27 s (bands at 60 k-points) on 16 vCPUs (AMD EPYC), summing to 71 s.", "r²SCAN+SOC single point with band energies (60 atoms, 18 k-points, with a search for the band edges over many further k-points): 35 s on 16 vCPUs (Intel Xeon).", "Together these used 64 vCPU-minutes.", "Of these, the runs added for a study of the band edges with spin–orbit coupling (methods run: r²SCAN, r²SCAN+SOC) used 38 vCPU-minutes.", "A calculation may also rest on runs that weren't added for it."]}}